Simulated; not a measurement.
{"formula": "Li4V2OF7", "space_group": "Cm", "property": "magnetic ground state among collinear orders", "method": {"name": "r²SCAN+U (U = 1 eV on V)", "program": "dft", "known_error": "On oxides and halides with a U in our tests, it told rightly whether a magnet has a net moment or is an antiferromagnet in 158 of 184, missed measured ordered moments by 0.3 μB on average, and gave an order to 10 of 11 that really have none. Its competing phases and elements may have used any of our builds. Put on one zero, their energies agreed within 0.13 meV per atom in nine of ten, but about one magnetic run in fifty ended in another state."}, "notes": ["The moments are spins alone, and a site's is that within a sphere whose radius is about 0.4 of its atom's shortest bond.", "In our tests on five chlorides and bromides, the gap in r²SCAN with a U was up to 1.5 eV too narrow. We have tested no fluoride, whose gap may be several eV too narrow."], "caution": "Some of these results are doubtful; see the notes after them.", "values": {"magnetic_order": "antiferromagnetic", "kind_of_order_is_decided_in_this_method": true, "net_moment_μB_per_formula_unit": 0.0, "site_moments_μB": {"V": [1.83, -1.83], "O": [0.09, -0.09]}, "list_of_orders": [{"order": "the ground state's order (spins opposed in none of the V–V pairs at 2.95 Å, all at 3.15 Å, half at 5.04 Å, half at 5.09 Å and none at 5.83 Å)", "energy_meV_per_magnetic_atom": -7.9}, {"order": "spins opposed in none of the V–V pairs at 2.95 Å, all at 3.15 Å, half at 5.04 Å, half at 5.09 Å and all at 5.83 Å", "energy_meV_per_magnetic_atom": -7.9}, {"order": "spins opposed in none of the V–V pairs at 2.95 Å, none at 3.15 Å, all at 5.04 Å, all at 5.09 Å and none at 5.83 Å", "energy_meV_per_magnetic_atom": 0.0}, {"order": "spins opposed in none of the V–V pairs at 2.95 Å, none at 3.15 Å, all at 5.04 Å, none at 5.09 Å and all at 5.83 Å", "energy_meV_per_magnetic_atom": 0.0}, {"order": "parallel spins", "energy_meV_per_magnetic_atom": 0}, {"order": "spins opposed in all of the V–V pairs at 2.95 Å, all at 3.15 Å, all at 5.04 Å, all at 5.09 Å and none at 5.83 Å", "energy_meV_per_magnetic_atom": 167}]}, "structure": {"cell": {"a": 10.122, "b": 6.043, "c": 5.844, "beta": 124.73}, "sites": [["Li", "2a", 0, 0, 0], ["Li", "2a", 0.0082, 0, 0.5105], ["Li", "2a", 0.3716, 0, 0.1041], ["Li", "2a", 0.612, 0, 0.871], ["V", "4b", 0.2477, 0.2438, 0.509], ["O", "2a", 0.2474, 0, 0.7097], ["F", "2a", 0.243, 0, 0.2519], ["F", "2a", 0.7523, 0, 0.2709], ["F", "2a", 0.7524, 0, 0.7502], ["F", "4b", 0.0062, 0.2387, 0.2483], ["F", "4b", 0.4896, 0.2703, 0.7361]], "relaxed_in": "r²SCAN+U (U = 1 eV on V)", "starting_structure": "a calculated one from the Materials Project"}, "ground_state": {"method": "r²SCAN+U", "program": "dft", "energy_above_hull_meV_per_atom": 60}, "notes_on_the_results": {"notes": ["By their coarse meshes of k-points, the list's energies can be several meV off.", "The crystal's relaxation began in space group P1 with 14 atoms in the primitive cell, and ended within 0.03 Å of the higher symmetry of space group Cm.", "Spins are parallel out to 2.95 Å, and opposed in all of the V–V pairs at 3.10 Å. The spins form (110) layers 2.5 Å apart, two up and two down.", "This is the lowest state found from 15 collinear starts. The list's distances and energies, per V, are from rougher runs with fewer k-points, on the structure relaxed from parallel spins. With the two compared states relaxed and with the full k-points, this state lies 10.3 meV per V below parallel spins. The list leaves out further states, from 0.0 up. In the list, the state at +167 is a metal.", "The electrons with a U may settle in several states, and this is the lowest that a search found in this cell."]}}